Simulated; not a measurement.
{"formula": "Sn4As3", "space_group": "R-3m", "property": "phonon-limited electrical resistivity", "method": {"name": "Harmonic phonons and their coupling to the electrons by linear response in r²SCAN, without spin–orbit coupling, and then the Boltzmann equation, whose result our own script scales to the converged plasma energy", "program": "dft", "known_error": "In our tests it gave 0.35 to 1.6 times the measured resistivities of 37 compounds, and typically 0.85 times."}, "notes": ["The mesh of phonons stands for a supercell 15 Å wide. The electrons' smearing of 0.4 eV, with which the phonons were calculated, can hide a weak charge-density wave. For the sums over the Fermi surface, the phonons and their coupling were interpolated onto a much denser mesh.", "The resistivity that is given without an axis is the inverse of the conductivity's mean over directions, the mean free path is a mean too, and the plasma energy a root mean square.", "In our tests on 20 superconductors, λ in r²SCAN was typically 1.5 times the value inferred from experiment."], "values": {"resistivity_300K_microohm_cm": 23, "resistivity_by_axis_300K_microohm_cm": {"a": 19, "c": 41}, "resistivity_rise_300K_percent_per_K": 0.35, "resistivity_77K_microohm_cm": 4.5, "resistivity_of_8nm_wire_along_best_of_three_axes_300K_microohm_cm": 36, "current_weighted_mean_free_path_300K_nm": 8.7, "drude_lifetime_300K_fs": 8.4, "electronic_thermal_conductivity_by_wiedemann_franz_300K_W_per_m_K": 31, "plasma_energy_eV": 5.0, "plasma_energy_by_axis_eV": {"a": 5.5, "c": 3.8}, "root_mean_square_fermi_speed_1e6_m_per_s": 0.91, "states_of_both_spins_at_fermi_level_per_eV_per_atom": 0.29, "electron_phonon_coupling_lambda": 0.48, "transport_electron_phonon_coupling": 0.5, "phonon_energy_below_which_half_of_the_transport_coupling_lies_meV": 12, "phonon_energy_below_which_half_of_the_resistivity_at_77K_lies_meV": 10}, "measured": ["Measured: resistivity 34 μΩ cm (single crystal, in the basal plane, 300 K, four-probe)."], "structure": {"cell": {"a": 4.092, "c": 36.103}, "sites": [["Sn", "6c", 0, 0, 0.1357], ["Sn", "6c", 0, 0, 0.289], ["As", "3a", 0, 0, 0], ["As", "6c", 0, 0, 0.4297]], "relaxed_in": "r²SCAN+rVV10", "starting_structure": "a calculated one from the Materials Project"}, "ground_state": {"method": "r²SCAN+rVV10", "program": "dft", "energy_above_hull_meV_per_atom": 0, "magnetic_order": "none"}, "notes_on_the_results": {"notes": ["The values aren't for the structure given, but for the one to which it relaxes again in r²SCAN without dispersion forces, where its volume is 1.9% larger.", "In μΩ cm, the resistivity is 1207 times the transport coupling, λ_tr, over the square of the plasma energy in eV, times 0.98 for how fully 300 K excites the phonons, and times 0.99 for the rest: the current favours the states that scatter least, and the bands change within kT of the Fermi level. The rise with temperature and the value at 77 K are by Ziman's formula, which at 77 K lay 10 to 80% above the full Boltzmann equation in our tests.", "The wire is a square one along a, the best of three directions at right angles, whose walls scatter every electron diffusely. Wires in other directions may differ: in our two tests on cubic metals, they gave up to 7% more in NiAl, and about twice as much in ReO₃.", "The mean free path isn't scaled to the converged plasma energy, and its convergence with the mesh for the Fermi surface wasn't checked. With an eighth of the points on the mesh for the Fermi surface, the resistivity comes out 14% lower, and changes by up to 15% along single directions, and the wire's differs by 10%. That is usually mostly the coarser mesh's own error, and no error bar. The full mesh's density of states is within 3% of the converged one. There were 2 runs, in which the phonons' mesh, the k-points and the Fermi surface's mesh stood for supercells of the following widths. At 15, 31 and 93 Å, the Fermi surface wasn't well resolved, and λ was 0.45. The run at 15, 31 and 123 Å gave this result. The phonons' own mesh wasn't refined. At q = (0, 0, 1.5) and q = (0.5, 0, 0.5) in the reciprocal axes of the cell that is given, where a distortion would double the primitive cell, the phonons are merely interpolated, so an instability there could be missed."]}, "run_times": {"this_property": ["r²SCAN single point (7 atoms, 64 k-points): 7 s on 4 vCPUs (AMD EPYC).", "r²SCAN relaxation (7 atoms, 256 k-points, 6 steps): 20 s on 4 vCPUs (AMD EPYC).", "r²SCAN relaxation (7 atoms, 675 k-points, 5 steps): 12 s on 16 vCPUs (AMD EPYC).", "r²SCAN DFPT electron–phonon coupling with its ground state, Boltzmann resistivity and Eliashberg equations, 2 runs (7 atoms, 128 k-points, 16-point q-mesh): 35 min (8,192-point fine k- and q-mesh) and 49 min (3,456-point fine k- and q-mesh) on 60 vCPUs (AMD EPYC).", "Together these used 84 vCPU-hours."]}}